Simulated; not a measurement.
{"formula": "YRh2", "space_group": "Fd-3m", "property": "surface energy and work function", "of": {"face": "(1 0 0)", "terminations": ["Y, with 2 Rh at 0.94 Å beneath it as cut", "2 Rh, with Y at 0.94 Å beneath it as cut"]}, "method": {"name": "r²SCAN on a slab", "program": "dft", "known_error": "In our r²SCAN tests, work functions were 0.2 eV too low on average and up to 0.7 (37 faces of 16 crystals), and five elements' mean surface energies within 21% of measurement; compounds' are untested."}, "notes": ["The surface stress is rough: in our test on one face of a metal, it went from 0.8 to 1.9 N/m with the mesh and the thickness.", "The cut breaks 35.6 Y–Rh (3.11 Å), 14.2 Rh–Rh (2.65 Å) and 7.1 Y–Y (3.25 Å) bonds per nm², for the two new faces together.", "The slab's two sides differ, so its energy and stress are their means, and any pair of numbers is in the order of the terminations.", "The slab is bare and stoichiometric. A learned potential (PET-OMat) chose its cut and starting positions, from which r²SCAN relaxed it, with its middle held. A reconstruction may have been missed, and no other thickness was tried."], "structure": {"origin_choice": 2, "cell": {"a": 7.499}, "sites": [["Y", "8a", 0.125, 0.125, 0.125], ["Rh", "16d", 0.5, 0.5, 0.5]], "relaxed_in": "r²SCAN", "starting_structure": "a measured one from the Crystallography Open Database", "slab": {"atoms": 24, "thickness_A": 15.0, "surface_cell": {"a": 5.3, "b": 5.3, "gamma": 90.0}}}, "values": {"mean_surface_energy_J_per_m2": 2.02, "work_function_eV": [3.1, 4.25], "mean_tensile_surface_stress_averaged_over_directions_N_per_m": 2.2, "outer_atoms_move_out_from_slab_middle_A": [{"Y": -0.14}, {"Rh": -0.18}]}, "ground_state": {"method": "r²SCAN", "program": "dft", "energy_above_hull_meV_per_atom": 0, "magnetic_order": "none"}, "notes_on_the_results": {"notes": ["Another cut of this face gives 1.88 J/m².", "Another cut of this face gives 1.98 J/m²."]}, "run_times": {"this_property": ["The learned potential PET-OMat, first guess at the structure, which DFT may not use (6 atoms): 15 s on 4 vCPUs (AMD EPYC).", "The learned potential PET-OMat, screening and relaxations of candidate slabs, 4 runs (at most 112 atoms): from 44 s (1 face) to 3.5 min (7 faces) on 16 vCPUs (AMD EPYC), summing to 5.7 min.", "r²SCAN relaxation in a fixed cell, 2 runs (cell with vacuum, 4 steps): 69 s (24 atoms, 49 k-points) and 3.7 min (30 atoms, 35 k-points) on 4 vCPUs (Intel Xeon 6975P-C).", "r²SCAN relaxation in a fixed cell (48 atoms, 28 k-points, cell with vacuum, 6 steps): 7 s on one H100 GPU.", "r²SCAN relaxation in a fixed cell, 5 runs (cell with vacuum): from 29 s (24 atoms, 49 k-points, 5 steps) to 89 s (48 atoms, 28 k-points, 5 steps) on 16 vCPUs (AMD EPYC), summing to 4.8 min.", "r²SCAN single point, 7 runs: from 40 s (6 atoms, 2,178 k-points) to 8.0 min (30 atoms, 88 k-points, cell with vacuum) on 4 vCPUs, summing to 17 min.", "r²SCAN single point, 2 runs (48 atoms, cell with vacuum): 5 s (64 k-points) and 6 s (66 k-points) on one H100 GPU.", "r²SCAN single point, 5 runs: from 38 s (24 atoms, 121 k-points, cell with vacuum) to 81 s (48 atoms, 66 k-points, cell with vacuum) on 16 vCPUs (AMD EPYC), summing to 5.1 min.", "Together these used 5.7 vCPU-hours and 18 s of an H100.", "These runs were for 8 cuts of its faces together."]}}